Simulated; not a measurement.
{"formula": "Cs3Rb2CuSb2", "space_group": "R-3m", "property": "spin–orbit splittings at the band edges", "method": {"name": "r²SCAN with spin–orbit coupling", "program": "dft", "known_error": "In our tests on 11 semiconductors with no atom heavier than tellurium, r²SCAN's split-off energies were typically 5% under the measured ones (in Carrier and Wei, arXiv:cond-mat/0403409), while its gaps are usually too narrow, and its spin splittings have had only one test against measurement (Sakano et al., arXiv:1205.3005)."}, "notes": ["The bands, and so the gap, were made self-consistent with spin–orbit coupling, with no atom moved.", "The crystal has an inversion, which with time reversal keeps every level twofold, so no band's spins are split.", "Coordinates of k are in the reciprocal axes of the conventional cell.", "The remaining notes are on the crystal's structure and ground state.", "Without spin–orbit coupling, a narrow gap in r²SCAN+rVV10 of a compound of Sb, Te, Hg or Tl can be too wide as well as too narrow."], "values": {"r²SCAN_gap_without_the_coupling_eV": 1.24, "r²SCAN_gap_with_the_coupling_eV": 1.22, "valence_top_at": "zone-boundary point k = (0.5, 0, 0.5)", "conduction_bottom_at": "Γ", "valence_spin_splitting_meV": 0, "valence_spin_splitting_coefficient_α_eV_Å": 0, "conduction_spin_splitting_meV": 0, "conduction_spin_splitting_coefficient_α_eV_Å": 0}, "structure": {"cell": {"a": 6.281, "c": 29.402}, "sites": [["Cs", "3a", 0, 0, 0], ["Cs", "6c", 0, 0, 0.284], ["Rb", "6c", 0, 0, 0.1402], ["Cu", "3b", 0, 0, 0.5], ["Sb", "6c", 0, 0, 0.4161]], "relaxed_in": "r²SCAN+rVV10", "starting_structure": "a calculated one from the Open Quantum Materials Database"}, "ground_state": {"method": "r²SCAN+rVV10", "program": "dft", "energy_above_hull_meV_per_atom": 38, "magnetic_order": "none"}, "notes_on_the_results": {"notes": ["Without the coupling, neither edge is a threefold level that lies clear of the other bands, so no split-off energy is given.", "The remaining notes are on the crystal's structure and ground state.", "The crystal lies 38 meV per atom above another structure of this formula, one from OQMD in space group R-3m too but with its atoms arranged differently."]}, "run_times": {"this_property": ["r²SCAN single point, 2 runs (8 atoms): 12 s (32 k-points) and 15 s (108 k-points) on 4 vCPUs (Intel Xeon).", "r²SCAN single point with band energies, 2 runs (8 atoms, 32 k-points): 21 s (bands at 20 k-points) and 25 s (bands at 40 k-points) on 4 vCPUs (Intel Xeon).", "r²SCAN+SOC single point with band energies (8 atoms, 32 k-points, with a search for the band edges over many further k-points): 7 s on 16 vCPUs (Intel Xeon).", "Together these used 6.7 vCPU-minutes."]}}